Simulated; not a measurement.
{"formula": "HgCd2S3", "space_group": "Cc", "property": "surface energy and band edges", "of": {"face": "(0 1 0)", "termination": "HgCdS2, with Cd2S2 at 2.07 Å beneath it as cut"}, "method": {"name": "r²SCAN+rVV10 on a slab, with HSE06 for the band edges that are marked so", "program": "dft", "known_error": "In our tests on ten faces, ionisation energies were on average 0.4 eV off in HSE06 and 0.8 in r²SCAN, and up to 1.1 and 1.7 too low (MgO), and seven faces' affinities 0.3 and 0.4 eV off on average, and up to 0.9 and 1.2; the surface energy is untested."}, "notes": ["The cut breaks 4.1 Cd–S (2.53 Å) and 4.1 Hg–S (2.56 Å) bonds per nm², for the two new faces together.", "The slab is bare and stoichiometric. A learned potential (PET-OMat) chose its cut and starting positions, from which r²SCAN+rVV10 relaxed it, with its middle held. A reconstruction may have been missed.", "The values leave out spin–orbit coupling.", "The remaining notes are on the crystal's structure and ground state.", "Without spin–orbit coupling, a narrow gap in r²SCAN+rVV10 of a compound of Sb, Te, Hg or Tl can be too wide as well as too narrow."], "structure": {"cell": {"a": 7.182, "b": 12.436, "c": 7.188, "beta": 109.53}, "sites": [["Hg", "4a", 0, 0.0841, 0], ["Cd", "4a", 0.0001, 0.25, 0.5002], ["Cd", "4a", 0.4985, 0.0829, 0.5002], ["S", "4a", 0.3729, 0.4159, 0.123], ["S", "4a", 0.3739, 0.2483, 0.6266], ["S", "4a", 0.3774, 0.0837, 0.1266]], "relaxed_in": "r²SCAN+rVV10", "starting_structure": "a calculated one from the Alexandria database", "slab": {"atoms": 36, "thickness_A": 18.7, "surface_cell": {"a": 7.18, "b": 7.19, "gamma": 70.5}}}, "values": {"surface_energy_J_per_m2": 0.48, "ionisation_energy_eV": 6.23, "electron_affinity_eV": 5.33, "ionisation_energy_hse06_eV": 6.58, "electron_affinity_hse06_eV": 5.06, "gap_at_face_eV": 0.89, "tensile_surface_stress_averaged_over_directions_N_per_m": 0.1, "outer_atoms_move_out_from_slab_middle_A": {"S": 0.16, "Hg": -0.48, "Cd": -0.51}}, "ground_state": {"method": "r²SCAN+rVV10", "program": "dft", "energy_above_hull_meV_per_atom": 18, "magnetic_order": "none"}, "run_times": {"this_property": ["The learned potential PET-OMat, first guess at the structure, which DFT may not use (12 atoms): 8 s on 4 vCPUs (AMD EPYC).", "The learned potential PET-OMat, screening and relaxations of candidate slabs, 4 runs (at most 128 atoms): from 36 s (1 face) to 5.4 min (15 faces) on 16 vCPUs, summing to 8.2 min.", "r²SCAN+rVV10 relaxation in a fixed cell (24 atoms, 16 k-points, cell with vacuum, 5 steps): 1.8 min on 4 vCPUs (Intel Xeon 6975P-C).", "r²SCAN+rVV10 relaxation in a fixed cell, 5 runs (cell with vacuum): from 73 s (60 atoms, 4 k-points, 4 steps) to 4.0 min (96 atoms, 8 k-points, 5 steps) on 16 vCPUs (AMD EPYC), summing to 12 min.", "r²SCAN+rVV10 single point, 5 runs: from 35 s (12 atoms, 96 k-points) to 4.0 min (24 atoms, 16 k-points, cell with vacuum) on 4 vCPUs, summing to 6.8 min.", "r²SCAN+rVV10 single point, 15 runs: from 14 s (12 atoms, 136 k-points) to 3.7 min (36 atoms, 64 k-points, cell with vacuum) on 16 vCPUs (AMD EPYC), summing to 26 min.", "r²SCAN+rVV10 single point with band energies, 3 runs (cell with vacuum): from 79 s (36 atoms, 16 k-points, bands at 20 k-points) to 5.8 min (96 atoms, 9 k-points, bands at 14 k-points) on 16 vCPUs (AMD EPYC), summing to 12 min.", "r²SCAN+rVV10 single point with band energies, 2 runs (12 atoms, bands at 1 k-point): 18 s (4×4×4 k-mesh) and 19 s (63 k-points) on 4 vCPUs (AMD EPYC).", "HSE06 single point (12 atoms, 63 k-points): 34 s on 16 vCPUs (AMD EPYC).", "HSE06 single point, 2 runs (cell with vacuum): 5.7 min (24 atoms, 9 k-points) and 54 min (60 atoms, 3 k-points) on 16 vCPUs (AMD EPYC).", "HSE06 single point (60 atoms, 4 k-points, cell with vacuum): 50 min on 32 vCPUs (AMD EPYC).", "Together these used 58 vCPU-hours.", "These runs were for 5 cuts of its faces together."]}}